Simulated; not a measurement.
{"formula": "C3N", "space_group": "Cmmm", "property": "optical response and colour of a metal", "method": {"name": "r²SCAN+rVV10", "program": "dft", "known_error": "In our tests on 21 metals, its reflectance near 633 nm missed the measured one by 4 percentage points in the median, but by 19 to 28 in copper, TiN and AuAl₂, and in an earlier test by 38 in VN."}, "notes": ["The spectrum is that of independent particles, without local fields or spin–orbit coupling. The free electrons' damping isn't calculated, but taken as 0.1 eV. The transitions between bands are smeared by 0.1 eV, and their lifetimes, which would smooth peaks and dips, are left out.", "A reflectance is a flat surface's at normal incidence, and the colour is that of its mirror reflection in daylight. They and ε are means over polarisations. The film is free-standing and has that mean ε, and the sunlight is AM1.5G. The sphere is far smaller than the wavelength, and a value for a range is a mean over photon energy. The dip is the lowest clear local minimum from 390 to 750 nm, and its place is only rough.", "Local fields would change ε most for light polarised perpendicular to its layers."], "caution": "Some of these results are doubtful; see the notes after them.", "structure": {"cell": {"a": 4.252, "b": 7.363, "c": 6.331}, "sites": [["C", "4g", 0.1667, 0, 0], ["C", "8p", 0.1667, 0.3334, 0], ["N", "4j", 0, 0.4256, 0.5]], "relaxed_in": "r²SCAN+rVV10", "starting_structure": "a calculated one from the Open Quantum Materials Database"}, "values": {"unscreened_plasma_energy_of_free_electrons_eV": null, "polarisation_of_plasmon_and_onset": "none, as they are those of the mean ε", "lowest_plasmon_eV": null, "interband_onset_eV": null, "reflectance_percent": {"450 nm": 15, "550 nm": 16, "633 nm": 16, "650 nm": 16}, "permittivity_at_633_nm": {"ε1": 3.3, "ε2": 3.0}, "dip_in_reflectance": {"wavelength_nm": 470, "reflectance_percent": 15}, "interband_ε2": {"0.5 eV": 9.8, "0.75 eV": 6.6, "1 eV": 5.0, "1.25 eV": 4.1, "1.5 eV": 3.6, "2 eV": 3.0, "3 eV": 2.7, "5 eV": 2.0}, "colour_CIELAB": {"L*": 46, "a*": 1, "b*": 1, "C*": 1}, "sunlight_absorbed_by_an_opaque_piece_percent": 81, "daylight_through_a_10_nm_film_percent": 74, "width_of_hyperbolic_range_eV": 0.0, "absorption_of_a_small_sphere_in_water_um2_per_um3": {"400 to 700 nm": 10, "700 to 1350 nm": 6.4}, "mean_interband_ε2_from_800_to_2500_nm": 5.4}, "ground_state": {"method": "r²SCAN+rVV10", "program": "dft", "energy_above_hull_meV_per_atom": 18, "magnetic_order": "none"}, "notes_on_the_results": {"notes": ["In this method it is a semimetal, whose few free carriers depend on how the Fermi level is smeared. Their plasma energy comes out about 0.3 eV (0.2 along a, 0.6 along b and 0.0 along c), which is too rough to count as a value, and the plasmon gets none either.", "Up to 8 eV, the mean ε₂ of the transitions between bands has a local peak of 5.9 at 4.2 eV. It is already over 1 at 0.3 eV, the lowest energy that is looked at, so no onset is given.", "At 633 nm, by axis, ε is 3.6 + 4.5i along a, 4.0 + 4.5i along b and 2.4 + 0.01i along c. Depending on the polarisation, it reflects 22% along a, 22% along b and 4% along c, a contrast of 18 points.", "Between 0.5 and 5 eV, a small sphere of it in water absorbs with its most prominent peak at 4.86 eV, where its cross-section for each volume is 74 μm² per μm³ and ε is −1.6 + 3.3i for the polarisation that absorbs most. The sphere's plasmon needs ε₁ near −3.5 and a small ε₂.", "From 4.31 eV to 6.08 eV, ε₁ is negative for one polarisation and positive for another. But to count as hyperbolic it has to be larger in size than ε₂ in both, and no such range is 0.05 eV wide. Within that stretch it comes nearest at 4.84 eV, where ε is −1.6 + 3.4i along a, −1.0 + 3.2i along b and 2.6 + 0.34i along c.", "The remaining notes are on the crystal's structure and ground state.", "The ground state's bands, in r²SCAN+rVV10, touch or overlap only slightly, and that functional can close a real gap."]}, "run_times": {"this_property": ["r²SCAN+rVV10 single point with independent-particle optics (8 atoms, 600 k-points, 33 empty bands): 6.0 min on 4 vCPUs (AMD EPYC)."]}}